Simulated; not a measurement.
{"formula": "Rb2C2", "space_group": "Pnma", "property": "orbital make-up of the electronic states", "method": {"name": "r²SCAN, with Löwdin's projections of the states", "program": "our DFT code", "known_error": "In our tests on 61 crystals, our DFT code and VASP agreed within 0.05 eV on a centre and 1 point on a share nine times in ten, but another choice of orbitals often changes a share by 10 to 60% of itself, and typically moves a centre by 0.1 eV, or by 0.3 for an early metal's d and 0.7 for a metal's p."}, "notes": ["Our DFT code projects the states on free atoms' orbitals, made orthogonal by Löwdin's method, and our own script averages over energy, so counts and shares are approximate.", "A shell's centre is the mean energy of the middle 80% of its filled states, over all its element's atoms, and its marks are the means around their 10% and 90% points. Its count includes its share of the bonds, so a formally empty shell has one too.", "Energies are from the valence-band top, and states are counted down to −17 eV. A shell may have gaps between its marks, so its centre is a mean and needn't be a level. Weight in a distant band can pull a mark far out, and the centre too.", "The shares of the highest filled and the lowest empty state are means over any states that are degenerate with them. Those within 0.3 eV can differ, since a flatter band nearby can outweigh that state.", "These states are calculated without spin–orbit coupling, which would split Rb 4p.", "The remaining notes are on the crystal's structure and ground state.", "The gap in r²SCAN is typically 20 to 30% too narrow, by our tests."], "caution": "Some of these results are doubtful; see the notes after them.", "values": {"filled_shells": {"Rb 4p": {"electrons_per_atom": 6.0, "centre_eV": -10.56, "lower_mark_eV": -10.9, "upper_mark_eV": -10.3}, "C 2p": {"electrons_per_atom": 3.3, "centre_eV": -1.19, "lower_mark_eV": -6.6, "upper_mark_eV": -0.2}}, "shares_within_0.3_eV_of_the_valence_band_top_percent": {"C 2p": 68, "the rest": 32}, "shares_within_0.3_eV_of_the_conduction_band_bottom_percent": {"C 2p": 36, "the rest": 64}, "shares_of_the_highest_filled_state_percent": {"C 2p": 68, "the rest": 32}, "shares_of_the_lowest_empty_state_percent": {"C 2p": 39, "the rest": 61}}, "structure": {"cell": {"a": 9.345, "b": 4.759, "c": 9.757}, "sites": [["Rb", "4c", 0.0116, 0.25, 0.1713], ["Rb", "4c", 0.1623, 0.25, 0.5731], ["C", "4c", 0.2091, 0.25, 0.9086], ["C", "4c", 0.3312, 0.25, 0.8539]], "relaxed_in": "r²SCAN", "starting_structure": "a calculated one from the Materials Project"}, "ground_state": {"method": "r²SCAN", "program": "our DFT code", "energy_above_hull_meV_per_atom": 217, "magnetic_order": "none"}, "notes_on_the_results": {"notes": ["The highest energy at which Rb 4p holds most of the states is −10.13 eV, and the next band begins 6.90 eV above that.", "The rest of the states lies in shells that aren't named, such as most elements' outer s, or in no orbital, as between the atoms. At the conduction-band bottom it is so large that the named shells are a poor description. Most metals' empty p shells aren't projected on, so their neighbours' counts and shares take in part of that weight."]}, "run_times": {"this_property": ["Our DFT code, r²SCAN single point with density of states (16 atoms, 54 k-points, 432-point k-mesh for the density of states): 25 s on 16 vCPUs (AMD EPYC)."]}}